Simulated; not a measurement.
{"material": "amorphous Ti₀.₇Si₀.₃O₂ on monolayer WS₂", "family": "amorphous insulators on monolayer channels", "design": {"channel": "WS2", "host": "Ti", "guest": "Si", "share": 0.3, "nitrogen": 0}, "what": "one periodic stack of amorphous Ti₀.₇Si₀.₃O₂ and monolayer WS₂, with two interfaces", "formula": "Ti28W12H8O84S24Si12", "method": "A stack is periodic, with one perfect trigonal prismatic sheet of 12 formula units between the two faces of a film of the insulator. The film was melted and quenched alone by the learned potential PET-MAD, with every mass set to 25 u, and four hydrogens on each face, which extra anions balance (two H₂O in an oxide). Restraints kept it within 21 Å, the anions apart, and each hydrogen on an anion near its face. That potential, with D3's dispersion, laid the sheet on the film and set the stack's height. Then r²SCAN+rVV10 relaxed its atoms for up to about eight steps at Γ, and r²SCAN at one other k-point lined up the sheet and the film's middle by the potentials at their atoms. The insulator's edges are medians over 6 cells of the glass alone, which PET-MAD quenched and r²SCAN relaxed. They are from PBE0 with 1/ε∞ of exact exchange, in one snapshot of PET-MAD's zero-point and 300 K vibrations. The sheet is cut from the 2H crystal, as r²SCAN+rVV10 relaxes that. Its edges are the free sheet's in HSE06, each moved as spin–orbit coupling moves r²SCAN's. The code is our DFT code, but for the crystal, the spin–orbit shifts and the glass's ε∞, which are VASP's.", "check_against_measurements": {"summary": "This method failed its check, against 20 barriers for holes by photoemission on MoS₂ and WS₂ of one or more layers. A change of insulator was 1.31 eV off (root mean square), where 0.5 was allowed and predicting no change gives 1.28. The values were 1.0 eV off, and the worst, one each of TiO₂ and ZnO, 2.5 eV. Three changes of channel on silica were 0.95 eV off, against 0.57. Six conduction edges by internal photoemission were from 0.4 eV too low to 1.4 eV too high. These figures are from before hydrogen was tethered to the anions in the melt. The channel's gap, which the barrier for electrons subtracts, is unchecked, as are the density, the permittivity and the bonds.", "properties": {}}, "caveats": ["The barriers rest on the dipoles of the film's faces, which the potential and the assumed amount of hydrogen set, and the standard errors leave that out. The potential feels no long-range field, and nothing keeps a film unpolarised. So a stack's barriers are for the film's middle, between faces whose own can differ by 2 eV. An insulator that is grown on a sheet may meet it quite differently, and its screening of the sheet's gap isn't included.", "A stack has a gap if r²SCAN gives it over 0.3 eV at its one k-point. The others are averaged in, and the mean is unsound if they are the majority.", "By our own rule, a cell is partly crystallised if its cations' strongest Bragg peak is over half a perfect crystal's. Glassy ones have 0.15 to 0.4 of it, and some lie between.", "The hybrid's gaps of these glasses can miss those of real films by about 2 eV either way. Silica's is 9.9 eV against a measured 8.9 (Afanas'ev and Stesmans, 2000).", "The quick quench leaves defects in some films, such as molecules of water, or silicon with under four anions."], "this_stack": {"electron_barrier_ev": 0.472, "hole_barrier_ev": 3.338, "r2scan_gap_at_one_k_point_ev": 1.539}, "mean_of_all_stacks": {"electron_barrier_ev": 0.587, "hole_barrier_ev": 3.224, "percent_with_a_gap": 100.0}, "partly_crystallised": false, "strongest_bragg_peak_of_the_cations": 0.233, "closest_pair_across_without_hydrogen": {"atoms": "S–O", "angstrom": 2.93}, "hydrogens_on_no_anion": 0, "oxygens_with_two_or_more_hydrogens": 0, "silicons_with_under_four_anions": 0, "quench_ps": 13.8, "structure_from_learned_potential": {"lattice_angstrom": [[10.97, 0.0, 0.0], [-5.485, 9.5, 0.0], [0.0, 0.0, 26.631]], "sites_fractional": [["W", 0.1759, 0.6663, 0.0574], ["S", 0.8422, 0.3341, 0.0005], ["S", 0.8421, 0.3338, 0.117], ["W", 0.3415, 0.9995, 0.0579], ["S", 0.008, 0.666, 0.9989], ["S", 0.0111, 0.6676, 0.1158], ["W", 0.1752, 0.1662, 0.058], ["S", 0.8416, 0.8332, 0.9993], ["S", 0.8425, 0.8338, 0.1164], ["W", 0.3413, 0.4996, 0.058], ["S", 0.0076, 0.1662, 0.9998], ["S", 0.0079, 0.1658, 0.1165], ["W", 0.5077, 0.8328, 0.0583], ["S", 0.1748, 0.4985, 0.9991], ["S", 0.1753, 0.5002, 0.1167], ["W", 0.507, 0.3316, 0.0581], ["S", 0.1749, 0.0, 0.9991], ["S", 0.1745, 0.9995, 0.1165], ["W", 0.6753, 0.6679, 0.0582], ["S", 0.3414, 0.3329, 0.9994], ["S", 0.3413, 0.3331, 0.1166], ["W", 0.8408, 0.9991, 0.0581], ["S", 0.5085, 0.6666, 0.9995], ["S", 0.5081, 0.6661, 0.1168], ["W", 0.6746, 0.166, 0.0585], ["S", 0.3426, 0.8336, 0.999], ["S", 0.3408, 0.8329, 0.1167], ["W", 0.8434, 0.5008, 0.0584], ["S", 0.5092, 0.1667, 0.9994], ["S", 0.5078, 0.1663, 0.1167], ["W", 0.0087, 0.8329, 0.0577], ["S", 0.6753, 0.5002, 0.0006], ["S", 0.6743, 0.4996, 0.1161], ["W", 0.009, 0.3336, 0.0584], ["S", 0.6743, 0.9991, 0.0001], ["S", 0.6751, 0.9997, 0.1171], ["Ti", 0.4582, 0.3184, 0.4081], ["O", 0.1055, 0.9281, 0.3339], ["O", 0.9372, 0.509, 0.442], ["O", 0.377, 0.5047, 0.4973], ["O", 0.4155, 0.4652, 0.2875], ["O", 0.0718, 0.6714, 0.3565], ["O", 0.885, 0.0261, 0.6869], ["Si", 0.8341, 0.7378, 0.2531], ["Si", 0.1297, 0.6992, 0.7107], ["O", 0.1195, 0.3597, 0.5427], ["Ti", 0.7576, 0.4028, 0.4604], ["Si", 0.7408, 0.1481, 0.8437], ["Ti", 0.7687, 0.9466, 0.524], ["O", 0.4174, 0.0329, 0.4872], ["O", 0.4971, 0.7361, 0.3045], ["O", 0.9376, 0.6745, 0.8437], ["O", 0.7167, 0.8327, 0.7462], ["O", 0.6381, 0.6286, 0.3463], ["O", 0.5879, 0.4893, 0.5527], ["Ti", 0.3189, 0.2997, 0.6853], ["Ti", 0.3802, 0.5643, 0.4346], ["O", 0.044, 0.3987, 0.3713], ["O", 0.3853, 0.1587, 0.372], ["O", 0.4033, 0.8133, 0.6254], ["Ti", 0.6394, 0.3772, 0.7208], ["O", 0.1134, 0.7497, 0.7653], ["O", 0.5813, 0.117, 0.8334], ["O", 0.2345, 0.3924, 0.7085], ["Ti", 0.0652, 0.8403, 0.8133], ["O", 0.0593, 0.7666, 0.5144], ["O", 0.219, 0.6069, 0.2862], ["O", 0.009, 0.9221, 0.755], ["Ti", 0.3657, 0.8914, 0.4452], ["O", 0.8714, 0.2921, 0.8197], ["O", 0.8294, 0.6102, 0.5873], ["O", 0.6463, 0.7907, 0.6508], ["O", 0.3183, 0.6914, 0.3931], ["O", 0.4618, 0.285, 0.4735], ["Ti", 0.3707, 0.1483, 0.521], ["Ti", 0.7703, 0.673, 0.5328], ["O", 0.6552, 0.6265, 0.8072], ["O", 0.1638, 0.0496, 0.4907], ["O", 0.2782, 0.2517, 0.5472], ["Ti", 0.3468, 0.7483, 0.3245], ["O", 0.3794, 0.5941, 0.5794], ["O", 0.8169, 0.1086, 0.3794], ["Ti", 0.8378, 0.6253, 0.658], ["Ti", 0.0924, 0.556, 0.4049], ["Si", 0.2846, 0.5355, 0.7407], ["O", 0.3093, 0.7689, 0.5033], ["O", 0.66, 0.7497, 0.5482], ["O", 0.0634, 0.2066, 0.4451], ["O", 0.2045, 0.4869, 0.7942], ["Si", 0.6929, 0.0783, 0.4206], ["O", 0.7082, 0.2296, 0.435], ["O", 0.1371, 0.6196, 0.5684], ["O", 0.5298, 0.9676, 0.4054], ["Ti", 0.5386, 0.7852, 0.5973], ["O", 0.9447, 0.0799, 0.5454], ["O", 0.4578, 0.6139, 0.7438], ["O", 0.7609, 0.3738, 0.5284], ["O", 0.8751, 0.8471, 0.4957], ["O", 0.3014, 0.158, 0.2721], ["O", 0.9623, 0.9251, 0.846], ["O", 0.1181, 0.2145, 0.3303], ["O", 0.2301, 0.6301, 0.7123], ["O", 0.8861, 0.6981, 0.3044], ["O", 0.7643, 0.1644, 0.905], ["Si", 0.6222, 0.6578, 0.7511], ["O", 0.7473, 0.5791, 0.4743], ["O", 0.7021, 0.4138, 0.651], ["O", 0.3658, 0.4181, 0.3988], ["O", 0.1645, 0.2933, 0.2238], ["O", 0.664, 0.6716, 0.2517], ["O", 0.9195, 0.9083, 0.2459], ["O", 0.4244, 0.8151, 0.8428], ["O", 0.4448, 0.0537, 0.6577], ["O", 0.6436, 0.956, 0.5681], ["Ti", 0.1011, 0.1959, 0.5128], ["O", 0.1963, 0.8687, 0.4274], ["O", 0.8722, 0.6663, 0.2068], ["Ti", 0.0098, 0.2213, 0.382], ["Ti", 0.9001, 0.9875, 0.7991], ["Ti", 0.2919, 0.0378, 0.321], ["O", 0.5778, 0.6826, 0.4346], ["Ti", 0.7571, 0.5444, 0.8315], ["Si", 0.3285, 0.9052, 0.6335], ["Ti", 0.6619, 0.3829, 0.5809], ["O", 0.4547, 0.3185, 0.7291], ["O", 0.9318, 0.816, 0.6531], ["Ti", 0.0543, 0.3297, 0.8217], ["Si", 0.5488, 0.6217, 0.297], ["O", 0.4126, 0.3972, 0.6312], ["Ti", 0.4116, 0.9616, 0.8192], ["O", 0.1884, 0.5263, 0.4588], ["O", 0.0335, 0.1723, 0.7924], ["O", 0.9712, 0.5988, 0.687], ["O", 0.6891, 0.5946, 0.7095], ["O", 0.7443, 0.4443, 0.7773], ["Ti", 0.0205, 0.9746, 0.6891], ["Ti", 0.4057, 0.4404, 0.5656], ["O", 0.629, 0.9879, 0.6973], ["Si", 0.1925, 0.7708, 0.5426], ["Ti", 0.0498, 0.8756, 0.4658], ["Si", 0.7192, 0.9126, 0.6927], ["Si", 0.9977, 0.7659, 0.3499], ["O", 0.4991, 0.2171, 0.5717], ["Si", 0.5312, 0.0547, 0.7078], ["O", 0.242, 0.9413, 0.8397], ["O", 0.7289, 0.009, 0.4683], ["Ti", 0.2526, 0.2934, 0.2808], ["O", 0.1885, 0.1181, 0.6697], ["O", 0.2644, 0.914, 0.5781], ["O", 0.9134, 0.7722, 0.4012], ["O", 0.4189, 0.9651, 0.7512], ["O", 0.0912, 0.3242, 0.8874], ["Ti", 0.2232, 0.5408, 0.5299], ["Ti", 0.7047, 0.641, 0.4092], ["O", 0.648, 0.4389, 0.4012], ["O", 0.6371, 0.2133, 0.7234], ["O", 0.1982, 0.8325, 0.6721], ["O", 0.679, 0.4278, 0.8851], ["O", 0.7582, 0.016, 0.826], ["O", 0.3542, 0.9152, 0.3096], ["H", 0.1209, 0.5791, 0.2885], ["H", 0.9801, 0.9589, 0.2738], ["H", 0.087, 0.2094, 0.2095], ["H", 0.7936, 0.5842, 0.1924], ["H", 0.016, 0.2599, 0.9093], ["H", 0.5094, 0.8098, 0.8405], ["H", 0.7429, 0.2337, 0.9177], ["H", 0.6817, 0.4593, 0.9192]]}, "structure_after_r2scan": {"lattice_angstrom": [[10.97, 0.0, 0.0], [-5.485, 9.5, 0.0], [0.0, 0.0, 26.631]], "sites_fractional": [["W", 0.1875, 0.6592, 0.0589], ["S", 0.8546, 0.3277, 0.0014], ["S", 0.8541, 0.3263, 0.1187], ["W", 0.3534, 0.9923, 0.0592], ["S", 0.0203, 0.6593, 0.0001], ["S", 0.0231, 0.6605, 0.1179], ["W", 0.1871, 0.1591, 0.0592], ["S", 0.8532, 0.826, 0.0003], ["S", 0.8537, 0.8263, 0.1182], ["W", 0.3536, 0.4923, 0.0594], ["S", 0.0195, 0.1589, 0.0007], ["S", 0.02, 0.1587, 0.118], ["W", 0.52, 0.8258, 0.0596], ["S", 0.1874, 0.4923, 0.0003], ["S", 0.1876, 0.4934, 0.1184], ["W", 0.5186, 0.3242, 0.0593], ["S", 0.1867, 0.9925, 0.0002], ["S", 0.1867, 0.9923, 0.1182], ["W", 0.6867, 0.6605, 0.0596], ["S", 0.3532, 0.3256, 0.0002], ["S", 0.3531, 0.3253, 0.1184], ["W", 0.8527, 0.9919, 0.0594], ["S", 0.52, 0.6595, 0.0005], ["S", 0.5197, 0.659, 0.1186], ["W", 0.6869, 0.1591, 0.0596], ["S", 0.3543, 0.8262, 0.0002], ["S", 0.353, 0.8257, 0.1182], ["W", 0.8551, 0.4937, 0.0598], ["S", 0.5205, 0.1589, 0.0003], ["S", 0.5195, 0.1584, 0.1184], ["W", 0.0202, 0.8259, 0.0592], ["S", 0.687, 0.493, 0.0016], ["S", 0.6851, 0.4914, 0.1176], ["W", 0.0211, 0.3266, 0.0596], ["S", 0.6861, 0.9917, 0.0008], ["S", 0.6866, 0.9924, 0.1187], ["Ti", 0.459, 0.3224, 0.4075], ["O", 0.1032, 0.9291, 0.3336], ["O", 0.9362, 0.5125, 0.4415], ["O", 0.3772, 0.5081, 0.4972], ["O", 0.4137, 0.4654, 0.2893], ["O", 0.0704, 0.6726, 0.3563], ["O", 0.8703, 0.0325, 0.6906], ["Si", 0.8309, 0.7285, 0.2519], ["Si", 0.1271, 0.704, 0.7101], ["O", 0.1226, 0.3615, 0.5433], ["Ti", 0.7564, 0.4055, 0.4597], ["Si", 0.7306, 0.149, 0.8433], ["Ti", 0.7685, 0.9498, 0.5236], ["O", 0.4178, 0.0377, 0.4844], ["O", 0.498, 0.7386, 0.3033], ["O", 0.9319, 0.6731, 0.8425], ["O", 0.7089, 0.8298, 0.7477], ["O", 0.636, 0.6317, 0.3466], ["O", 0.5873, 0.4929, 0.5548], ["Ti", 0.312, 0.2992, 0.6867], ["Ti", 0.3821, 0.5698, 0.4345], ["O", 0.0452, 0.4025, 0.371], ["O", 0.383, 0.1577, 0.3742], ["O", 0.402, 0.8167, 0.6225], ["Ti", 0.6365, 0.3794, 0.7197], ["O", 0.112, 0.7595, 0.7639], ["O", 0.5719, 0.1203, 0.8328], ["O", 0.2283, 0.3931, 0.7094], ["Ti", 0.0575, 0.8424, 0.8138], ["O", 0.0614, 0.7685, 0.512], ["O", 0.2177, 0.6082, 0.2869], ["O", 0.0001, 0.926, 0.7566], ["Ti", 0.3668, 0.8944, 0.4427], ["O", 0.8606, 0.2912, 0.8181], ["O", 0.8346, 0.6229, 0.587], ["O", 0.6429, 0.797, 0.6513], ["O", 0.3177, 0.6945, 0.3925], ["O", 0.4662, 0.2923, 0.4732], ["Ti", 0.3708, 0.1508, 0.5193], ["Ti", 0.7697, 0.6765, 0.5323], ["O", 0.649, 0.622, 0.8077], ["O", 0.1631, 0.052, 0.4887], ["O", 0.2778, 0.2521, 0.5454], ["Ti", 0.3485, 0.7513, 0.3237], ["O", 0.3811, 0.5967, 0.5792], ["O", 0.8182, 0.1109, 0.3784], ["Ti", 0.8354, 0.6316, 0.6579], ["Ti", 0.0929, 0.5596, 0.4047], ["Si", 0.2784, 0.5365, 0.7418], ["O", 0.3129, 0.7751, 0.5014], ["O", 0.66, 0.7542, 0.5477], ["O", 0.0628, 0.2121, 0.4453], ["O", 0.1978, 0.4883, 0.7951], ["Si", 0.6943, 0.0811, 0.4194], ["O", 0.7092, 0.2318, 0.4347], ["O", 0.1419, 0.6262, 0.5674], ["O", 0.532, 0.9707, 0.4033], ["Ti", 0.539, 0.7891, 0.5966], ["O", 0.9447, 0.0806, 0.5455], ["O", 0.4516, 0.6118, 0.7444], ["O", 0.7616, 0.3793, 0.5279], ["O", 0.8753, 0.8486, 0.4951], ["O", 0.302, 0.1597, 0.273], ["O", 0.9512, 0.9221, 0.8476], ["O", 0.1226, 0.2155, 0.3325], ["O", 0.2257, 0.6325, 0.7129], ["O", 0.8821, 0.6966, 0.3051], ["O", 0.7558, 0.1651, 0.9043], ["Si", 0.6159, 0.6554, 0.752], ["O", 0.7419, 0.5787, 0.474], ["O", 0.6991, 0.4214, 0.6495], ["O", 0.3656, 0.4215, 0.3995], ["O", 0.16, 0.2951, 0.2261], ["O", 0.6613, 0.6667, 0.2513], ["O", 0.9168, 0.8974, 0.2421], ["O", 0.4217, 0.8209, 0.8319], ["O", 0.4423, 0.0567, 0.6552], ["O", 0.6445, 0.9612, 0.5675], ["Ti", 0.1004, 0.1971, 0.5121], ["O", 0.1967, 0.8718, 0.4256], ["O", 0.8671, 0.6468, 0.2093], ["Ti", 0.0108, 0.2252, 0.3815], ["Ti", 0.8914, 0.9892, 0.8014], ["Ti", 0.2906, 0.0397, 0.3219], ["O", 0.5786, 0.6876, 0.4351], ["Ti", 0.7522, 0.5408, 0.8313], ["Si", 0.3268, 0.9079, 0.6314], ["Ti", 0.6594, 0.3827, 0.5805], ["O", 0.4513, 0.3177, 0.729], ["O", 0.9242, 0.8229, 0.656], ["Ti", 0.0444, 0.3324, 0.8227], ["Si", 0.5478, 0.622, 0.2965], ["O", 0.4025, 0.3916, 0.6312], ["Ti", 0.4003, 0.969, 0.8176], ["O", 0.1878, 0.5288, 0.459], ["O", 0.0263, 0.1731, 0.7954], ["O", 0.9671, 0.6029, 0.687], ["O", 0.6833, 0.5956, 0.7093], ["O", 0.7418, 0.445, 0.7758], ["Ti", 0.0075, 0.9819, 0.6918], ["Ti", 0.403, 0.4405, 0.5661], ["O", 0.6019, 0.9714, 0.7039], ["Si", 0.1954, 0.7756, 0.5405], ["Ti", 0.0497, 0.8776, 0.464], ["Si", 0.7059, 0.9125, 0.6959], ["Si", 0.9961, 0.7666, 0.3493], ["O", 0.498, 0.2181, 0.5705], ["Si", 0.5219, 0.0601, 0.7075], ["O", 0.2313, 0.9443, 0.8415], ["O", 0.7285, 0.0099, 0.4673], ["Ti", 0.2514, 0.2937, 0.281], ["O", 0.1789, 0.1185, 0.672], ["O", 0.2651, 0.9192, 0.5757], ["O", 0.9127, 0.7719, 0.4011], ["O", 0.4022, 0.9893, 0.75], ["O", 0.0679, 0.3267, 0.8892], ["Ti", 0.2234, 0.542, 0.5296], ["Ti", 0.7034, 0.643, 0.409], ["O", 0.649, 0.4414, 0.4001], ["O", 0.6414, 0.2181, 0.7186], ["O", 0.1959, 0.8314, 0.6692], ["O", 0.6758, 0.4221, 0.8843], ["O", 0.7451, 0.0148, 0.8256], ["O", 0.3534, 0.9177, 0.3103], ["H", 0.1208, 0.5867, 0.2879], ["H", 0.9824, 0.9521, 0.2682], ["H", 0.0936, 0.2233, 0.2036], ["H", 0.7886, 0.5675, 0.1934], ["H", 0.9831, 0.2704, 0.9088], ["H", 0.5159, 0.8339, 0.8326], ["H", 0.7329, 0.2323, 0.9182], ["H", 0.6759, 0.451, 0.9187]]}, "definitions": "The barrier for holes is the channel's valence edge less the insulator's, and that for electrons is the insulator's conduction edge less the channel's. By our own rule, the glass's valence edge passes over one filled level for every 20 anions, which in oxides usually puts it 0.2 to 0.7 eV under the highest, and with nitrogen can put it further. Its conduction edge passes over up to as many empty levels that are spread over fewer than ten atoms.", "run_times": ["r²SCAN and HSE06 on the channel in our DFT code, 2 runs (3 to 12 atoms): 22 to 28 s each on 16 vCPUs (AMD EPYC, Intel Xeon).", "melt, quench and vibrations of the glass with PET-MAD, 6 runs (108 atoms): 1,566 to 6,342 s each on 4 vCPUs (AMD EPYC, Intel Xeon).", "r²SCAN relaxation of the glass in our DFT code, 6 runs (108 atoms): 240 to 844 s each on 16 vCPUs (AMD EPYC, Intel Xeon).", "levels of the glass in our DFT code, once with HSE06 and twice with dielectric-dependent PBE0, 6 runs (108 atoms): 323 to 597 s each on 16 vCPUs (AMD EPYC, Intel Xeon).", "melt and quench of the film with PET-MAD, 16 runs (132 atoms): 2,001 to 2,601 s each on 4 vCPUs (AMD EPYC).", "relaxation of the sheet on the film with PET-MAD and D3, 16 runs (168 atoms): 428 to 1,498 s each on 4 vCPUs (AMD EPYC).", "r²SCAN+rVV10 relaxation of the stack in our DFT code, 16 runs (168 atoms): 64 to 154 s each on 16 vCPUs (AMD EPYC, Intel Xeon)."]}